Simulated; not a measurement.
{"formula": "Sc3MgN", "space_group": "Cm", "property": "plasma frequency and Fermi velocity", "method": {"name": "r²SCAN", "program": "The DFT code and BoltzTraP2 26.3.1", "known_error": "In our tests on 28 metals, its plasma frequencies missed the measured ones by 13% in the median and were mostly too high, most of all in the magnets Fe and FeSn, at 1.7 and 2.6 times the measured."}, "notes": ["BoltzTraP2 interpolated the bands from 788 irreducible k-points. The sums over the Fermi surface are at 300 K, without spin–orbit coupling. The plasma frequency is Drude's, unscreened. All electrons are taken to have one mean free path λ, which isn't calculated. Correlations that make electrons heavier are left out.", "These are the figures of the magnetic order that is given, and can change much with that order."], "caution": "The crystal's structure or ground state is in some doubt; see the notes after the results.", "structure": {"cell": {"a": 21.278, "b": 3.22, "c": 5.574, "beta": 94.37}, "sites": [["Sc", "2a", 0, 0, 0], ["Sc", "2a", 0.1145, 0, 0.6966], ["Sc", "2a", 0.2475, 0, 0.403], ["Sc", "2a", 0.3687, 0, 0.0987], ["Sc", "2a", 0.4984, 0, 0.4958], ["Sc", "2a", 0.6146, 0, 0.2009], ["Mg", "2a", 0.7428, 0, 0.9084], ["Mg", "2a", 0.8722, 0, 0.6037], ["N", "2a", 0.0579, 0, 0.3502], ["N", "2a", 0.5595, 0, 0.8482]], "relaxed_in": "r²SCAN", "starting_structure": "a calculated one from the Alexandria database"}, "values": {"plasma_frequency_eV": 1.85, "rms_fermi_velocity_1e5_m_per_s": 1.99, "resistivity_times_mean_free_path_1e-16_ohm_m2": 31.2, "lowest_plasma_frequency_eV": 0.83, "highest_plasma_frequency_eV": 2.55, "resistivity_times_mean_free_path_along_best_axis_1e-16_ohm_m2": 17.4, "resistivity_times_mean_free_path_along_worst_axis_1e-16_ohm_m2": 119, "spin_polarisation_of_current_percent": -19}, "ground_state": {"method": "r²SCAN", "program": "dft", "energy_above_hull_meV_per_atom": 62, "magnetic_order": "ferrimagnetic", "kind_of_order_is_decided_in_this_method": false}, "notes_on_the_results": {"notes": ["The plasma frequency is 2.55 eV along b, 1.75 along c and 0.83 normal to the bc plane, with a root mean square of 1.85.", "The resistivity times λ is 17.4 × 10⁻¹⁶ Ω m² along b, 32.9 along c and 119 normal to the bc plane, with a harmonic mean of 31.2.", "The mean plasma frequency is 1.17 eV for the majority spin and 1.43 eV for the minority spin, which add in squares. In these sums the two spins have 0.31 and 0.32 states per eV and atom, with root-mean-square velocities of 1.80 and 2.16 × 10⁵ m/s. With one relaxation time, the current's spin polarisation is 19%, in favour of the minority spin.", "The remaining notes are on the crystal's structure and ground state.", "The crystal lies 62 meV per atom above another structure of this formula, one from Alexandria in space group Pm-3m.", "The magnetic order is undecided, since the lowest states are too close to rank with confidence. DFT often gives a metal weak moments that the real one lacks, so this one's may not be real."]}, "run_times": {"this_property": ["r²SCAN single point with band energies, 6 runs (20 atoms, 256 k-points, spin-polarised): from 4.7 min (bands at 99 k-points) to 7.4 min (bands at 320 k-points) on 16 vCPUs (AMD EPYC), summing to 38 min.", "BoltzTraP2, band interpolation and Boltzmann transport, 3 runs (20 atoms): from 4 s (22 bands, 99 irreducible k-points) to 8 s (23 bands, 788 irreducible k-points) on 4 vCPUs (AMD EPYC), summing to 16 s.", "Together these used 10 vCPU-hours."]}}